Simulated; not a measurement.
{"material": "amorphous Si₅₇Sr₂₂Zr₁₅Al₆ oxide", "family": "silicate glasses and oxynitrides", "design": {"base": "Si", "second": "Zr", "second_percent": 15, "third": "Sr", "third_percent": 22, "fourth": "Al", "fourth_percent": 6, "nitrogen": 0}, "nominal_atomic_percent": {"Al": 2.18, "O": 63.64, "Si": 20.73, "Sr": 8.0, "Zr": 5.45}, "method": "One cell of this glass, which learned potentials quenched from the melt and DFT then relaxed. One cell's values scatter about the glass's. Springs kept the hot anions from pairing. So fast a quench leaves more disorder than a real glass has, and the composition may really crystallise or unmix. VASP then calculated the cells in r²SCAN+rVV10 at one k-point, without spin. A learned potential proposes how the ions follow a strain or a field, and directions in which it slides are pinned. That can leave one cell's modulus a fifth too high. The moduli are Voigt's averages, an upper bound. Neighbours are counted within 1.32 times the cation's usual distance to its three nearest anions, and their means are over the cations. The mean bond length averages each kind of bond's median. The formation energy is from the elements' crystals and molecules, with no correction. The electrons' responses are plain r²SCAN's. The spectrum is of independent electrons on a finer mesh, with the empty bands raised by HSE06's shift. Tauc's line is fitted where α is 30,000 to 200,000 per cm, and no gap is given where it ends well below the cells' lowest transitions. The index is at 633 nm, from ε∞ in a finite field, with that spectrum's dispersion.", "check_against_measurements": {"summary": "Against measurements on dense films and bulk glasses of oxides and oxynitrides, this method's mean error, and its root-mean-square error in a change, were: density 1% low and 5% (45 cases); Young's modulus 18% low and 21% (29 cases); index 1% high and 3% (34 cases); dielectric constant κ 3% low and 37% (76 cases); Tauc gap 13% low and 23% (31 cases, and 1 with no value). Over amorphous materials of all sorts, they were 1% high and 2% for 50 bond lengths, and 1% high and 13% for 53 coordination numbers. No formation energy or thermal conductivity was compared.", "properties": {"density": {"bar": "met", "least_change_taken_as_resolved": "12%"}, "Young's modulus": {"bar": "missed, with an error in a change of 21% (23% among films), against a bar of 11% and 64% for predicting no change", "least_change_taken_as_resolved": "26%"}, "refractive index": {"bar": "missed, with an error in a change of 4.1% among films, against a bar of 3.5% and 19% for predicting no change", "least_change_taken_as_resolved": "7%"}, "dielectric constant κ": {"bar": "missed, with an error in a change of 37% (45% among films), against a bar of 15% and 90% for predicting no change", "least_change_taken_as_resolved": "57%"}, "Tauc gap": {"bar": "missed, with an error in a change of 23%, against a bar of 9% and 39% for predicting no change", "least_change_taken_as_resolved": "26%"}, "mean bond length": {"bar": "missed, with an error in a change of 2.7% among films, against a bar of 2% and 22% for predicting no change", "least_change_taken_as_resolved": "4%"}, "mean coordination number": {"bar": "missed, with an error in a change of 13% (15% among films), against a bar of 10% and 69% for predicting no change", "least_change_taken_as_resolved": "17%"}}}, "atoms_in_the_cell": {"Al": 2, "O": 65, "Si": 21, "Sr": 8, "Zr": 6}, "density_g_per_cm3": 3.169, "youngs_modulus_gpa": 58.736, "mean_coordination": 4.757, "mean_bond_length_angstrom": 1.997, "formation_energy_ev_per_atom": -3.182, "static_dielectric_constant": 7.277, "refractive_index": 1.627, "tauc_gap_ev": 5.529, "bulk_modulus_gpa": 41.629, "shear_modulus_gpa": 23.219, "electronic_dielectric_constant": 2.602, "hse06_gap_between_levels_at_gamma_ev": 5.119, "failures": [], "structure_from_the_learned_potential": {"cubic_cell_side_angstrom": 11.638, "positions_angstrom": {"Al": [[1.143, 6.09, 1.534], [2.782, 4.394, 4.627]], "O": [[10.604, 0.564, 3.577], [0.183, 11.441, 0.082], [9.734, 1.85, 5.916], [0.679, 1.915, 2.322], [10.9, 11.388, 6.753], [10.682, 9.122, 11.501], [10.978, 2.295, 11.411], [9.075, 7.061, 0.12], [3.833, 3.133, 10.089], [1.506, 4.174, 10.077], [10.254, 9.549, 4.91], [7.376, 3.014, 5.734], [10.799, 0.569, 9.416], [4.239, 8.623, 0.033], [1.459, 11.182, 3.612], [7.644, 11.537, 5.202], [7.865, 8.91, 3.291], [5.996, 10.546, 2.373], [1.051, 2.527, 7.36], [2.661, 6.673, 0.794], [0.944, 1.768, 4.913], [8.6, 6.049, 3.654], [10.432, 5.664, 8.25], [7.912, 4.667, 8.086], [7.433, 9.779, 7.089], [2.129, 7.89, 5.177], [4.85, 1.295, 8.735], [9.107, 3.416, 3.719], [8.254, 4.899, 10.589], [5.425, 1.315, 11.385], [3.115, 3.05, 5.811], [6.476, 3.107, 9.785], [6.5, 9.952, 10.988], [4.289, 5.199, 4.478], [4.1, 6.503, 7.698], [11.626, 6.707, 0.358], [5.915, 5.62, 9.396], [8.755, 7.602, 6.071], [5.928, 9.527, 4.883], [10.417, 8.032, 2.271], [4.233, 10.476, 9.798], [2.388, 7.841, 9.943], [0.702, 4.399, 1.396], [9.641, 4.392, 6.14], [1.161, 6.419, 3.206], [11.226, 7.036, 5.305], [2.543, 2.758, 0.621], [8.265, 0.244, 0.499], [1.652, 9.133, 0.487], [9.026, 8.285, 8.43], [6.614, 6.168, 0.639], [0.843, 9.911, 9.744], [10.008, 3.136, 8.522], [8.836, 4.698, 1.413], [5.316, 11.208, 6.657], [1.579, 1.518, 10.167], [2.644, 9.647, 7.811], [6.566, 7.271, 7.346], [2.606, 3.6, 3.084], [6.689, 4.195, 2.913], [1.597, 5.317, 5.543], [2.562, 0.525, 6.662], [5.327, 7.936, 3.053], [0.578, 8.07, 7.944], [5.459, 8.179, 9.384]], "Si": [[1.704, 8.851, 8.838], [5.088, 9.302, 10.454], [8.075, 5.765, 0.353], [6.263, 9.193, 3.268], [6.582, 10.58, 5.922], [9.469, 4.433, 7.742], [7.108, 4.548, 9.478], [0.611, 0.852, 3.575], [2.314, 2.929, 10.66], [7.868, 8.229, 7.275], [1.625, 3.173, 1.89], [1.136, 6.709, 4.779], [8.884, 3.153, 5.357], [10.429, 7.712, 0.722], [8.21, 4.651, 2.98], [0.069, 1.09, 10.685], [0.495, 9.912, 11.326], [5.164, 2.176, 10.036], [5.428, 6.855, 8.473], [1.98, 1.936, 6.144], [2.733, 8.026, 11.556]], "Sr": [[2.458, 4.779, 7.93], [4.474, 7.415, 5.369], [5.478, 3.033, 4.594], [10.906, 4.589, 10.767], [8.95, 10.293, 10.145], [9.713, 1.901, 1.698], [1.228, 10.019, 5.652], [4.863, 5.836, 2.085]], "Zr": [[9.667, 11.39, 5.159], [10.954, 1.562, 7.621], [3.916, 11.36, 7.997], [9.398, 7.879, 3.976], [6.431, 11.48, 0.663], [10.537, 7.343, 7.214]]}}, "structure_relaxed_by_dft": {"cubic_cell_side_angstrom": 11.539, "positions_angstrom": {"Al": [[0.994, 5.929, 1.473], [2.784, 4.312, 4.614]], "O": [[10.465, 0.13, 3.728], [0.434, 11.344, 11.499], [9.472, 1.687, 5.597], [0.51, 1.883, 2.638], [9.911, 11.3, 7.122], [10.579, 9.131, 11.42], [11.095, 2.202, 11.277], [8.8, 7.24, 0.212], [4.048, 3.239, 10.436], [1.593, 4.165, 10.124], [10.299, 9.216, 5.547], [7.281, 3.216, 5.48], [11.094, 0.687, 9.127], [4.23, 8.314, 0.155], [1.614, 11.16, 3.717], [7.219, 0.166, 5.258], [8.051, 9.282, 3.928], [6.33, 10.498, 2.339], [1.001, 2.725, 7.382], [2.548, 6.422, 0.774], [0.623, 1.41, 5.331], [8.527, 5.987, 3.441], [10.497, 5.699, 7.896], [7.92, 4.783, 7.791], [7.489, 9.665, 6.667], [2.069, 7.82, 5.064], [4.877, 1.358, 8.913], [9.025, 3.333, 3.443], [8.292, 5.163, 10.245], [5.76, 1.418, 11.433], [3.029, 2.846, 5.612], [6.63, 3.188, 9.658], [6.461, 9.718, 10.848], [4.283, 5.114, 4.388], [3.87, 6.463, 7.534], [11.336, 6.635, 0.39], [5.835, 5.588, 9.1], [8.566, 7.234, 5.995], [5.576, 9.694, 4.79], [10.229, 8.133, 2.303], [4.045, 10.385, 10.098], [2.382, 7.605, 9.878], [0.484, 4.256, 1.431], [9.729, 4.184, 5.896], [1.061, 6.409, 3.088], [11.052, 6.834, 5.138], [2.35, 2.574, 0.738], [8.477, 0.089, 0.182], [1.659, 8.949, 0.474], [8.89, 8.255, 8.241], [6.418, 6.039, 0.348], [0.772, 9.639, 9.596], [9.882, 3.17, 8.339], [8.722, 4.726, 1.17], [5.211, 10.914, 7.048], [1.924, 1.508, 10.016], [2.734, 9.527, 7.848], [6.298, 7.378, 7.188], [2.471, 3.608, 3.072], [6.599, 4.161, 2.686], [1.564, 5.251, 5.432], [2.475, 0.557, 6.933], [5.854, 7.839, 3.099], [0.775, 7.8, 7.781], [5.15, 8.12, 9.265]], "Si": [[1.772, 8.64, 8.758], [4.988, 9.131, 10.485], [7.941, 5.843, 0.176], [6.452, 9.273, 3.411], [6.302, 10.58, 5.947], [9.48, 4.5, 7.465], [7.131, 4.653, 9.201], [0.481, 0.692, 3.789], [2.464, 2.95, 10.69], [7.733, 8.1, 7.082], [1.448, 3.075, 1.976], [1.091, 6.622, 4.657], [8.785, 3.089, 5.093], [10.228, 7.76, 0.746], [8.13, 4.58, 2.73], [0.376, 1.103, 10.464], [0.538, 9.771, 11.203], [5.344, 2.299, 10.133], [5.196, 6.833, 8.312], [1.908, 1.925, 6.296], [2.702, 7.791, 11.492]], "Sr": [[1.829, 5.215, 7.945], [4.452, 7.324, 5.255], [5.415, 2.895, 4.328], [10.761, 4.448, 10.659], [9.231, 10.472, 9.531], [9.784, 1.576, 1.62], [1.41, 9.957, 5.713], [4.876, 5.885, 2.011]], "Zr": [[9.194, 11.021, 5.278], [10.733, 1.658, 7.324], [3.795, 11.356, 8.328], [9.369, 7.673, 4.032], [6.646, 11.279, 0.526], [10.473, 7.584, 6.999]]}}, "run_times": ["melt and quench on the learned potential PET-MAD-S 1.6 (with VASP's single points, to correct its pressure), 6 runs (99 to 102 atoms): 4,795 to 7,086 s each on 4 vCPUs (AMD EPYC).", "r²SCAN+rVV10 relaxation in VASP, 6 runs (99 to 102 atoms): 499 to 1,974 s each on 16 vCPUs (AMD EPYC, Intel Xeon).", "r²SCAN response to a field in VASP, 4 runs (99 to 102 atoms): 1,049 to 1,741 s each on 16 vCPUs (AMD EPYC, Intel Xeon).", "r²SCAN+rVV10 force constants in VASP, 4 runs (99 to 102 atoms): 437 to 867 s each on 16 vCPUs (AMD EPYC, Intel Xeon).", "r²SCAN+rVV10 elastic constants in VASP, 5 runs (99 to 102 atoms): 539 to 964 s each on 16 vCPUs (AMD EPYC).", "HSE06 levels in VASP, 4 runs (99 to 102 atoms): 171 to 280 s each on 16 vCPUs (AMD EPYC, Intel Xeon).", "r²SCAN optical spectrum in VASP, 4 runs (99 to 102 atoms): 477 to 902 s each on 16 vCPUs (AMD EPYC, Intel Xeon).", "r²SCAN+rVV10 elastic constants in VASP, with no result: 694 s on 16 vCPUs (Intel Xeon)."]}